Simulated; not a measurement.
{"film": "amorphous In–Ga–Zn oxide (In:Ga:Zn = 1:2:1)", "defect": "one Cl in place of an O", "series": "Cl atoms in place of O in amorphous In–Ga–Zn oxide (In:Ga:Zn = 1:2:1), from site to site", "method": "Plane-wave PAW DFT in our DFT code, at the one k-point (¼, ¼, ¼) and at the film's own fixed lattice. r²SCAN found the structures, with the middle of a smooth cutoff at 330 eV in the searches and then at 540 eV. HSE06, DD-PBE0 and HISS are single points at those structures, at 510 eV. DD-PBE0 has 1/ε∞ = 0.287 of exact exchange, by the film's calculated ε∞, and HISS is a double range-separated hybrid. An even number of electrons was relaxed without spin, and then tested for a lower magnetic state in r²SCAN, but not in the hybrids. \"HSE06, relaxed\" is no single point, but has each structure converged again in HSE06. At each charge DFT relaxed starting structures about the site. Where a first round of those gave a form of the wanted sort, with an even number of electrons, a learned potential proposed more. The lowest form of that sort was taken, which needn't be the lowest in the cell. Where hops were searched, it then settled, step by step, into any lower minimum that it reaches with its charge kept, either over less than 0.2 eV or, if that minimum is no hop away, by a way no higher than its lowest hop. The film wasn't annealed about it. At +1 it's the ion Cl⁻ at the chosen O's site, or within 2.5 Å of it. At −1, r²SCAN searched for a form that traps two further electrons on metals, of which one lies within 4.2 Å of that site or of the ion. Where there is none, or the level (+1/−1) lies over the conduction edge, it's a shallow donor as far as this search shows, and any such trap is at most metastable. Its starts had the ion at or beside its site, so that form and level are for an ion that has had no time to diffuse away. Parting into a neutral vacancy and a distant ion is often lower, and is estimated apart, where both were calculated. That adds the vacancy's formation energy to that of the added ion that is its cell's lowest in r²SCAN, with no interaction or barrier. Charge 0 wasn't searched, since all three traps of one electron that we tested gave it to the band in a larger cell. A formation energy has the Fermi level at the same method's conduction edge, counts Cl from ½Cl₂ and O from ½O₂ at rest, and has Kumagai and Oba's correction for a charge's images. A level (q/q′) is the Fermi level at which those charges' lowest forms tie. Unless they say otherwise, levels are counted from the same method's conduction edge in the perfect cell, with its atoms at rest, so a positive one is in the band. The valence edge is that cell's highest filled level, and a level under it means that the holes would rather be in the band. Two charges' forms may lie at different places, and what is calculated from both then includes the energy of that move. The edges are from a 2×2×2 mesh through Γ. Electrons that spread over more than a quarter of the atoms are the band's, and give no value. Atoms' charges and spins, lengths and harmonic wavenumbers are r²SCAN's, the last with all but the defect's own atoms held. A free energy adds the ideal gases, those atoms' modes and an O₂'s spin states, less the chosen O's three modes for each O of the film that those atoms include or replace, and no other change in the film's vibrations or edges. To see whether the glass itself had relaxed, each of r²SCAN's forms was undone and relaxed, which can miss a gain. A form one hop away wasn't, and may include one. It's the end of a hop that was recorded, and others may end lower. In, Ga and Zn count as bonded to O, F or N within 2.65, 2.35 and 2.5 Å, and to Cl within 0.35 more. Two anions are bonded within 2.1 Å, or 2.3 with Cl. A metal's count of O leaves out an added O₂. Its bond to O is broken or made if it passes that length by 0.15 Å on both sides. Coordinates are in Å from the middle of the defect's anions, or from the O that has most of a lone hole, as are a form's distances to the chosen site and to other forms. The film's change leaves out any atom that is added or taken out, with its bonds.", "film's_making": "The film is modelled by 8 cubic, periodic and stoichiometric cells of 171 atoms, with no surface and no hydrogen of their own. A learned potential cooled each from a melt, at 10 K/ps from 1,900 to 700 K, at no pressure. r²SCAN relaxed the cells to zero pressure, though a cube keeps a shear stress of about 1 GPa, and aged them: it put a vacancy (neutral, and +2) or a proton at each O, or a hydride beside each metal atom, relaxed, undid that and relaxed again, and kept any form that was over 0.04 eV lower with no O–O or metal–metal bond. A wider search can still find lower ones. A sputtered or ALD film isn't made so, and its structure may differ.", "known_errors": "At 30 sites of ten such defects in three compositions, r²SCAN's search was repeated with up to twice the starts and other random shakes. Of their 55 forms, 51 kept their energy within 0.05 eV. The other four differed by 0.3 to 0.5 eV (20 to 35% of r²SCAN's mean gap), two each way, so a search can miss a lower form. The two that fell were among the five traps beside F or Cl, so the level (+1/−1) may well be too high, there by 0.15 eV. In cells four times as large, relaxed again in r²SCAN at the lower cutoff and with no new search, 55 formation energies moved by 0.13 eV, and 39 levels by 0.12 (root mean squares; both about 9% of that gap). Those of charged added O, of two holes and of two trapped electrons moved by up to 0.5. At the same structures, 16 r²SCAN levels differed in VASP by 0.04 eV, and 47 formation energies by 0.08 (root mean squares; 3 and 6% of that gap). At 15 sites this defect's formation energy at +1 was higher there, by 0.13 eV (9%) on average, for a reason that we haven't traced. From each method's conduction edge, 27 two-electron levels of added O, and of N, F or Cl in an O's place, lay on average 0.60 eV higher in r²SCAN than in the RPA with G₀W₀'s edge, and 0.42 higher in HSE06 (20 and 14% of G₀W₀'s gap). DD-PBE0's and HISS's differed from the RPA's by 2 and 4% of it (root mean squares).", "lab_check": "No energy or level of this defect in an amorphous film was compared with a measurement, so those and their trends with composition are unchecked. In crystals, the enthalpies of making ZnCl₂, GaCl₃ and InCl₃ from their metals' oxides and Cl₂, with O₂ given off, were compared with measured ones, at 298 K and with r²SCAN's harmonic modes. HSE06's were 0.06 eV off for each Cl (a root mean square; 25% of these small enthalpies), within our bar of 0.2 eV, r²SCAN's 28%, DD-PBE0's 24% and HISS's 9%. HSE06's changes between metals were off by 12% of the measured changes, within our bar of 50%. None has dispersion, which would lower these open crystals, so errors may cancel there. HSE06's gap of amorphous InGaZnO₄ is 21% under measured ones, and DD-PBE0's and HISS's are 8 to 9% over.", "cell": {"atoms": "In18 Ga36 Zn18 O99", "side_Å": 12.83, "film's_density_g/cm³": 5.66}, "site": "cell 3, site 150 (InGa2Zn), an O that was chosen at random, apart from its cell's others", "that_O_in_the_perfect_film": {"its_metals_(and_how_many_O_each_has)": "Ga at 1.95 Å (4 O), Ga at 1.98 Å (5 O), Zn at 2.03 Å (4 O), In at 2.16 Å (5 O)", "Bader_charge_e": -1.32, "electron's_potential_energy_over_the_mean_at_O_eV": -0.36, "atoms_within_3.5_Å_of_it_xyz": "O 0.00 0.00 0.00; Ga -0.58 0.91 -1.63; Ga -1.39 -1.13 0.84; Zn 1.52 -1.17 -0.68; In 0.63 1.70 1.16; O -1.35 2.27 -0.70; O -1.11 -2.53 -0.38; O -2.77 0.10 0.73; O 1.71 -2.21 0.94; O 1.44 0.25 2.58; O -1.71 -0.33 -2.41; O 0.89 1.18 -2.68; O -0.78 -1.57 2.52; O 3.05 0.01 -0.89; Ga 1.07 -1.58 2.58; O 1.04 -1.85 -2.45; O 1.42 2.88 -0.41; O -1.05 2.44 2.14; Zn 2.52 1.72 -1.58"}, "cell's_gap_eV": {"r²SCAN": 1.67, "HSE06": 2.81, "DD-PBE0": 3.88, "HISS": 3.77, "HSE06, relaxed": 2.84}, "calculated_static_permittivity_in_the_correction": 12.2, "charges": [{"charge": "+1", "starting_structures": "35", "it_is": "a chloride ion", "its_anions": [{"atom": "Cl", "its_metals_(and_how_many_O_each_has)": "Zn at 2.33 Å (3 O), Ga at 2.52 Å (4 O), In at 2.52 Å (5 O)", "Bader_charge_e": -0.64}], "from_the_chosen_site_Å": 0.4, "film's_change": {"furthest_move": "Ga by 2.02 Å", "move_over_0.5_Å": "1 Ga, 10 O and 1 Zn", "bonds_broken": "3 In–O, 2 Ga–O and 1 Zn–O", "bonds_made": "3 Ga–O and 2 Zn–O"}, "atoms_within_3.5_Å_xyz": "Cl 0.00 0.00 0.00; Zn 1.71 -1.51 -0.47; Ga -1.50 -1.56 1.28; In 0.66 1.82 1.61; O -2.74 -0.19 1.09; O -1.08 -2.75 -0.12; O -1.15 2.62 0.73; O -1.47 -0.35 -2.60; O 1.50 2.77 -0.17; O 1.89 -2.32 1.21; O 1.56 0.13 2.83; O 1.13 -2.12 -2.17; O 2.98 -0.25 -1.27; Zn 2.55 1.61 -1.30; O -0.64 -1.76 2.87; In -0.93 -2.45 -2.23; O 1.27 1.34 -2.96", "its_own_atoms'_wavenumbers_cm⁻¹": [287, 228, 173], "formation_energy_eV": {"r²SCAN": 1.42, "HSE06": 1.65, "DD-PBE0": 2.04, "HISS": 1.97, "HSE06, relaxed": 1.68}, "of_which_the_images'_correction_in_r²SCAN_eV": 0.14, "to_add_for_a_free_energy_eV": {"against": "1 bar of Cl₂ and 0.2 bar of O₂"}}, {"charge": "−1", "starting_structures": "48, of which 34 shared their charge with a band, or had no bond to hold it", "it_is": "a chloride ion, with two electrons trapped near it", "its_anions": [{"atom": "Cl", "its_metals_(and_how_many_O_each_has)": "Zn at 2.34 Å (3 O), Ga at 2.41 Å (4 O)", "Bader_charge_e": -0.66}], "trapped_electrons": {"of_the_highest_filled_level": "In with 2 O has 35% (and gains 1.00 e)"}, "from_the_chosen_site_Å": 0.4, "film's_change": {"furthest_move": "In by 1.98 Å", "move_over_0.5_Å": "2 In, 3 Ga and 10 O", "bonds_broken": "5 In–O, 3 Ga–O and 1 Zn–O", "bonds_made": "1 In–O, 6 Ga–O and 2 Zn–O"}, "atoms_within_3.5_Å_xyz": "Cl 0.00 0.00 0.00; Zn 1.48 -1.65 -0.75; Ga -1.48 -1.61 1.02; O -2.80 -0.32 0.81; O -1.25 2.61 0.64; In 2.64 0.89 1.14; O -1.09 -2.86 -0.35; O 1.83 -2.40 0.97; O -1.59 -0.55 -2.69; Zn 2.40 1.40 -1.58; O 1.64 -0.11 2.79; O 2.82 -0.50 -1.66; O 1.51 2.87 -0.68; O -0.69 -1.93 2.65; Zn -2.91 1.59 0.92; Ga 1.16 -1.85 2.66", "its_own_atoms'_wavenumbers_cm⁻¹": [252, 220, 141], "trapped_electrons'_Kohn–Sham_level_from_the_conduction_edge_eV": {"r²SCAN": -0.36, "HSE06": -0.93, "DD-PBE0": -1.84, "HISS": -1.39, "HSE06, relaxed": -1.03}, "formation_energy_eV": {"r²SCAN": 2.82, "HSE06": 2.67, "DD-PBE0": 2.25, "HISS": 2.55, "HSE06, relaxed": 2.64}, "of_which_the_images'_correction_in_r²SCAN_eV": 0.03, "to_add_for_a_free_energy_eV": {"against": "1 bar of Cl₂ and 0.2 bar of O₂"}}], "between_the_charges'_forms_in_r²SCAN_Å": {"+1 and −1": 0.3}, "levels_from_the_conduction_edge_eV": {"(+1/−1)": {"r²SCAN": 0.7, "HSE06": 0.51, "DD-PBE0": 0.1, "HISS": 0.29, "HSE06, relaxed": 0.48}}, "stablest_of_these_charges_at_the_conduction_edge,_before_any_hop": {"r²SCAN": "+1", "HSE06": "+1", "DD-PBE0": "+1", "HISS": "+1", "HSE06, relaxed": "+1"}, "those_methods_agree_on_it": true, "formation_energy_of_this_site's_bare_vacancy,_before_any_settling_elsewhere,_by_charge_eV": {"+2": {"r²SCAN": 3.68, "HSE06": 3.94, "DD-PBE0": 4.9, "HISS": 5.02, "HSE06, relaxed": 4.0}, "0": {"r²SCAN": 3.72, "HSE06": 3.52, "DD-PBE0": 3.61, "HISS": 3.99, "HSE06, relaxed": 3.52}}, "energy_of_filling_it_from_½Cl₂,_with_electrons_at_the_conduction_edge_eV": {"from charge 0 to +1": {"r²SCAN": -2.3, "HSE06": -1.87, "DD-PBE0": -1.57, "HISS": -2.02, "HSE06, relaxed": -1.84}, "from charge +2 to +1": {"r²SCAN": -2.26, "HSE06": -2.29, "DD-PBE0": -2.86, "HISS": -3.05, "HSE06, relaxed": -2.32}}, "if_it_parts_into_that_vacancy_and_a_distant_ion": {"added_ions_compared_in_this_cell": 1, "formation_energy_of_the_lowest_at_−1_eV": {"r²SCAN": -1.27, "HSE06": -0.98, "DD-PBE0": -1.42, "HISS": -1.16, "HSE06, relaxed": -1.0}, "its_sum_with_the_neutral_vacancy's_eV": {"r²SCAN": 2.45, "HSE06": 2.54, "DD-PBE0": 2.19, "HISS": 2.83, "HSE06, relaxed": 2.51}, "that_sum_over_the_searched_form_at_−1_eV": {"r²SCAN": -0.36, "HSE06": -0.13, "DD-PBE0": -0.06, "HISS": 0.28, "HSE06, relaxed": -0.12}, "level_(+1/−1)_with_that_sum,_from_the_conduction_edge_eV": {"r²SCAN": 0.52, "HSE06": 0.44, "DD-PBE0": 0.07, "HISS": 0.43, "HSE06, relaxed": 0.42}}, "notes": ["At charge −1, in r²SCAN, the highest filled level lies within 0.55 eV of the conduction edge, so in a larger cell the band may take its electrons.", "In r²SCAN, HSE06, DD-PBE0, HISS and relaxed HSE06 it's a shallow donor here, unless the ion can leave its site behind, and this form at −1 is at most metastable."], "note_on_the_runs": "A run of rough relaxations has up to four, with the time of all and the steps of the longest.", "run_times": ["rough r²SCAN relaxations of a search, in our DFT code, 39 runs (171 atoms): 108 to 2,185 s each on 4 vCPUs (AMD EPYC, Intel Xeon).", "relaxations with a learned potential, and not DFT (171 atoms): 10 s on one shared H100.", "r²SCAN relaxation and single point, in our DFT code, 4 runs (171 atoms): 156 to 465 s each on 8 vCPUs (AMD EPYC, Intel Xeon).", "single points in HSE06, DD-PBE0, HISS, with the search for lower states, in our DFT code, 2 runs (171 atoms): 43 to 56 s each on one H100.", "HSE06 relaxation and single point, in our DFT code, 2 runs (171 atoms): 22 to 28 s each on one H100.", "r²SCAN force constants by finite differences, in our DFT code, 3 runs (171 atoms): 201 to 399 s each on 8 vCPUs (AMD EPYC, Intel Xeon).", "the molecule Cl₂ in each method, with its modes, in our DFT code (2 atoms): 184 s on 8 vCPUs (Intel Xeon).", "the molecule O₂ in each method, in our DFT code (2 atoms): 88 s on one H200.", "rough r²SCAN relaxations of a search, in our DFT code (171 atoms): 50 s on 8 vCPUs (AMD EPYC).", "r²SCAN relaxation and single point, in our DFT code (171 atoms): 15 s on one H200.", "single points in HSE06, DD-PBE0, HISS, with the search for lower states, in our DFT code (171 atoms): 42 s on one H200.", "HSE06 relaxation and single point, in our DFT code (171 atoms): 29 s on one H200.", "single points in r²SCAN, HSE06, DD-PBE0, HISS, with the search for lower states, in our DFT code (171 atoms): 118 s on one H200.", "single points in HSE06, with the search for lower states, in our DFT code (171 atoms): 37 s on one H200."]}